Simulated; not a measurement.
{"step": "cyclo[C(CHCH2)CCHCHCH]* → cyclo[C(CHCH2)CCCHCH]* + H*", "face": "NiAl(100)", "about": "Part of a network of reactions for the thermal atomic layer deposition of NiAl on itself. The slab was cut from the crystal at rev-vdW-DF2's lattice (a = 2.881 Å), and is 8.6 Å thick, with its lowest 57% of atoms held and Al outermost. In rev-vdW-DF2 its surface energy is 26% above that of the lowest face that was tried, (110), at chemical potentials midway between those of the film's equilibria with its two neighbouring solids. In rev-vdW-DF2's tests of this slab with Cl, CO and an adatom, a finer k-mesh than the energies' moved an energy of adsorption by up to 0.02 eV (1.4%), a wider cell (where the site was the same) by 0.007 eV (0.4%), and more held layers by 0.03 eV (1.9%), where the percentages are of those energies' mean size.", "method": "Plane-wave PAW DFT in our DFT code. rev-vdW-DF2 made the structures and vibrations, from starts that learned potentials proposed, and r²SCAN+rVV10, optB88-vdW and RPBE are single points on those structures. optB88-vdW is close kin to rev-vdW-DF2, so their agreement shows little, and RPBE has no dispersion, so it binds large fragments too weakly. A star marks what is adsorbed. Each fragment is alone in its cell on a clean face, where a film that grows is crowded and rough. Energies are electronic, with no zero-point energy unless they say so. The slab is Al48Ni36, with its lowest 48 atoms held, in a cell of 1.00 nm² by 27.5 Å, with a dipole correction. Its k-mesh is 2×2 shifted for structures and 3×3 shifted for energies, which are extrapolated from a Gaussian smearing of 0.2 eV. Each energy had a search for lower electronic states. rev-vdW-DF2's also tested for a magnet, and the other methods have spin only where it found one. Wavenumbers are with the slab held still, so by the reduced mass the stretch of a bond to one of its atoms is too low, by up to about half where that atom is much the lighter. Reactants and products are each at their lowest found, and apart, from runs that aren't among those timed here. Atoms count as bonded within 1.22 times the sum of their covalent radii plus 0.1 Å, and hollows of different stacking aren't told apart.", "search": "The learned potential PET-MAD began 18 scans and 40 guesses with the bonds half made, and refined the lowest, which it also tried at 24 other places. Another learned potential climbed from 32 copies of the lowest tops. DFT tried 2 of the lowest paths, and a lower one may exist. Moves between sites and conformers are taken to be faster than the step. One calculator jumped between all these structures, which is the likely cause of any warning on its trajectory's energy.", "known_errors": ["Against 15 barriers of small molecules on Ru, Rh, Ir and NiAl, derived from measurements (three are those of functionals that match molecular beams, one of them RPBE), the mean absolute error was 0.41 eV (46% of the mean size) in rev-vdW-DF2, 0.50 (55%) in r²SCAN+rVV10, 0.35 (39%) in optB88-vdW and 0.16 (18%) in RPBE. On average rev-vdW-DF2 put the 7 from the gas 0.56 eV (77%) too low, the 5 splittings on the surface 0.29 eV (31%) too low and the 3 recombinations 0.28 eV (22%) too high. In rev-vdW-DF2, 29 differences between them of over 0.2 eV (0.87 on average) were 58% off, and 86% had the right sign. So rev-vdW-DF2 missed our pass mark (0.2 eV and 25%, with differences under 50% off and 85% right in sign). RPBE met it. Trends between faces are barely tested. No measured case had a halogen, a precursor or a large ligand, or was on Mo or a silicide.", "A random 162 steps were searched again on PET-MAD alone, about three times as hard and from another seed. In rev-vdW-DF2 its top was over 0.1 eV lower (about 14% of a typical barrier) in 24, and that much higher in 11. Only 10 of the lower ones were converged saddles that lead to the products, and those were at most 0.5 eV lower.", "As a test of the program alone, VASP made r²SCAN+rVV10 single points on the same structures for 1099 steps of smaller fragments without spin. Its barriers differed from our DFT code's by a mean 0.004 eV (0.6% of their mean size), and by at most 0.03."], "outcome": "The top is a saddle that was converged on DFT's forces, with a negative curvature along its mode. DFT relaxations from its two sides gave the structures before and after it. Those could stop at 0.05 eV/Å, so either may be a shelf and no true minimum.", "top_above_the_reactants_eV": {"rev-vdW-DF2": 1.28, "r²SCAN+rVV10": 1.42, "optB88-vdW": 1.26, "RPBE": 1.33, "range": "0.16 eV, 12% of their mean size (0.16 eV without RPBE)"}, "reaction_energy_eV": {"rev-vdW-DF2": -0.04, "r²SCAN+rVV10": -0.07, "optB88-vdW": -0.07, "RPBE": 0.11, "range": "0.18 eV, of values near zero (0.03 eV without RPBE)", "signs": "differ, but only by RPBE's"}, "rates": {"about": "By transition-state theory, at kT/h over the highest in free energy of the top and the two sides, with no tunnelling, diffusion or count of equivalent paths. Where two fragments meet, a constant is per site, and is to be multiplied by both coverages. The adsorbate's atoms vibrate harmonically on a rigid slab, with imaginary modes and those under 50 cm⁻¹ raised to that, which understates the entropy of what is loosely bound.", "°C": [200, 300, 400], "forward": {"rev-vdW-DF2_zero_point_change_to_the_top_eV": -0.19, "rev-vdW-DF2_prefactor_over_the_top_at_300_°C_per_s": "1.1e+13", "log10_rate_constant_per_s": {"rev-vdW-DF2": [1.4, 3.5, 5.0], "r²SCAN+rVV10": [-0.1, 2.3, 3.9], "optB88-vdW": [1.6, 3.7, 5.2], "RPBE": [0.9, 3.1, 4.6], "range": [1.7, 1.4, 1.3], "range_without_RPBE": [1.7, 1.4, 1.3]}}, "backward": {"rev-vdW-DF2_zero_point_change_to_the_top_eV": -0.05, "rev-vdW-DF2_prefactor_over_the_top_at_300_°C_per_s": "1.0e+13", "log10_rate_constant_per_s": {"rev-vdW-DF2": [-0.6, 1.8, 3.5], "r²SCAN+rVV10": [-2.4, 0.3, 2.2], "optB88-vdW": [-0.7, 1.8, 3.5], "RPBE": [0.5, 2.7, 4.3], "range": [2.9, 2.4, 2.1], "range_without_RPBE": [1.8, 1.5, 1.3]}}}, "in_rev-vdW-DF2": {"apart": {"cyclo[C(CHCH2)CCHCHCH]*": "C to 1 Al (×4); C to 2 Al", "cyclo[C(CHCH2)CCCHCH]*": "C to 1 Al (×4); C to 2 Al (×2)", "H*": "H to 1 Al"}, "along_the_path": {"before": {"eV_against_the_top_on_the_structures_mesh": -1.28, "parting_C8–H9_Å": 1.1, "bonded": "C to 1 Al (×4); C to 2 Al"}, "top": {"eV_against_the_top_on_the_structures_mesh": 0.0, "parting_C8–H9_Å": 1.71, "bonded": "C to 1 Al (×4); C to 2 Al; H to 1 Al"}, "after": {"eV_against_the_top_on_the_structures_mesh": -0.74, "parting_C8–H9_Å": 3.09, "bonded": "C to 1 Al (×2); C to 2 Al (×2); H to 1 Al"}}, "at_the_top": {"bonds_to_the_slab_Å": {"C1–Al(s)": [2.02], "C4–Al(s)": [2.13], "C6–Al(s)": [2.52], "C7–Al(s)": [2.02, 2.02], "C8–Al(s)": [2.06], "H9–Al(s)": [1.77]}, "own_bonds_Å": {"C1–C4": 1.55, "C4–C6": 1.48, "C6–C7": 1.45, "C7–C8": 1.51, "C8–C10": 1.43, "C6–C12": 1.43, "C10–C12": 1.4}, "bader_charge_e": -3.52, "bader_charges_e": {"C1": -0.64, "C4": -0.51, "C6": -0.09, "C7": -1.11, "C8": -0.65, "C10": -0.05, "C12": -0.06}, "work_function_eV": {"clean": 4.22, "with_it": 4.31}, "largest_move_of_a_slab_atom_Å": 0.26, "wavenumbers_cm-1": "1124i 91 126 168 228 267 289 350 437 465 507 566 591 639 671 706 749 827 855 880 934 954 989 1044 1049 1061 1092 1121 1168 1252 1286 1362 1365 1390 2898 2936 2955 3081 3100", "structure_Å": "C1 0.00 0.00 2.04; H2 0.81 -0.60 2.49; H3 -0.91 -0.18 2.64; C4 0.39 1.50 2.06; H5 1.13 1.72 2.84; C6 -0.75 2.44 2.16; C7 -1.95 2.42 1.37; C8 -2.74 3.65 1.71; H9 -4.31 2.99 1.60; C10 -2.05 4.24 2.82; H11 -2.35 5.16 3.33; C12 -0.85 3.56 3.05; H13 -0.09 3.85 3.78; Al(s) -0.20 -0.68 0.14; Al(s) 1.35 1.72 0.16; Al(s) -1.00 3.28 -0.20; Al(s) -2.55 1.06 0.00; Al(s) -3.36 4.81 0.11; Al(s) -5.09 2.50 0.09"}}, "run_times": ["a search for a fragment's poses with the learned potential PET-MAD (97 atoms): 823 s on 16 vCPUs (Intel Xeon).", "a search for a step's saddles with the learned potential PET-MAD (97 atoms): 697 s on 16 vCPUs (AMD EPYC).", "rev-vdW-DF2 search for a saddle and its ends in our DFT code, with the learned potential PET-MAD choosing the steps (97 atoms): 534 s on 16 vCPUs (AMD EPYC).", "rev-vdW-DF2 relaxation of a slab in our DFT code (84 atoms): 53 s on 16 vCPUs (Intel Xeon).", "rev-vdW-DF2 single point on a slab in our DFT code, with a search for lower electronic states, 3 runs (84 to 97 atoms): 37 to 256 s each on 16 vCPUs (AMD EPYC, Intel Xeon).", "r²SCAN+rVV10 single point on a slab in our DFT code, with a search for lower electronic states, 2 runs (84 to 97 atoms): 130 to 148 s each on 16 vCPUs (AMD EPYC).", "optB88-vdW single point on a slab in our DFT code, with a search for lower electronic states, 2 runs (84 to 97 atoms): 49 to 73 s each on 16 vCPUs (AMD EPYC, Intel Xeon).", "RPBE single point on a slab in our DFT code, with a search for lower electronic states, 2 runs (84 to 97 atoms): 33 to 44 s each on 16 vCPUs (AMD EPYC, Intel Xeon).", "searches for saddles and their ends with a learned potential, and not DFT (97 atoms): 15 s on one shared H100.", "rev-vdW-DF2 force constants of an adsorbate by finite differences in our DFT code, 3 runs (97 atoms): 301 to 449 s each on 16 vCPUs (AMD EPYC, Intel Xeon)."]}